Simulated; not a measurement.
{"formula": "AuAsO4", "space_group": "Cc", "property": "orbital make-up of the electronic states", "method": {"name": "r²SCAN+rVV10, with Löwdin's projections of the states", "program": "our DFT code", "known_error": "In our tests on 61 crystals, our DFT code and VASP agreed within 0.05 eV on a centre and 1 point on a share nine times in ten, but another choice of orbitals often changes a share by 10 to 60% of itself, and typically moves a centre by 0.1 eV, or by 0.3 for an early metal's d and 0.7 for a metal's p."}, "notes": ["Our DFT code projects the states on free atoms' orbitals, made orthogonal by Löwdin's method, and our own script averages over energy, so counts and shares are approximate.", "A shell's centre is the mean energy of the middle 80% of its filled states, over all its element's atoms, and its marks are the means around their 10% and 90% points. Its count includes its share of the bonds, so a formally empty shell has one too.", "What a shell has below the lowest energy that is counted, as in the 2s bands of N, O and F, is left out, so its count can be short.", "Energies are from the valence-band top, and states are counted down to −12 eV, or −17 for As 4s. A shell may have gaps between its marks, so its centre is a mean and needn't be a level. Weight in a distant band can pull a mark far out, and the centre too.", "The shares of the highest filled and the lowest empty state are means over any states that are degenerate with them. Those within 0.3 eV can differ, since a flatter band nearby can outweigh that state.", "The rest of the states lies in shells that aren't named, such as most elements' outer s, or in no orbital, as between the atoms. Most metals' empty p shells aren't projected on, so their neighbours' counts and shares take in part of that weight.", "These states are calculated without spin–orbit coupling, which would split Au 5d.", "The remaining notes are on the crystal's structure and ground state.", "In our tests on compounds of Rh, Ir, Pd, Pt or Au with oxygen or a halogen, the gap in r²SCAN+rVV10 was typically 30 to 50% narrower than HSE06's, which may itself be too wide."], "values": {"filled_shells": {"Au 5d": {"electrons_per_atom": 8.8, "centre_eV": -3.09, "lower_mark_eV": -6.2, "upper_mark_eV": -0.5}, "As 4s": {"electrons_per_atom": 0.6, "centre_eV": -8.8, "lower_mark_eV": -9.3, "upper_mark_eV": -4.8}, "As 4p": {"electrons_per_atom": 1.2, "centre_eV": -4.92, "lower_mark_eV": -6.7, "upper_mark_eV": -1.9}, "O 2p": {"electrons_per_atom": 4.9, "centre_eV": -2.89, "lower_mark_eV": -6.6, "upper_mark_eV": -0.5}}, "shares_within_0.3_eV_of_the_valence_band_top_percent": {"O 2p": 69, "Au 5d": 28, "As 4p": 1, "the rest": 3}, "shares_within_0.3_eV_of_the_conduction_band_bottom_percent": {"O 2p": 44, "Au 5d": 41, "As 4p": 6, "As 4s": 1, "the rest": 8}, "shares_of_the_highest_filled_state_percent": {"O 2p": 70, "Au 5d": 28, "the rest": 2}, "shares_of_the_lowest_empty_state_percent": {"Au 5d": 42, "O 2p": 41, "As 4p": 8, "the rest": 9}}, "structure": {"cell": {"a": 5.704, "b": 10.562, "c": 6.196, "beta": 108.62}, "sites": [["Au", "4a", 0, 0.1359, 0], ["As", "4a", 0.0888, 0.3356, 0.6276], ["O", "4a", 0.1032, 0.186, 0.7331], ["O", "4a", 0.1431, 0.3192, 0.3693], ["O", "4a", 0.3508, 0.0771, 0.1499], ["O", "4a", 0.3635, 0.416, 0.7504]], "relaxed_in": "r²SCAN+rVV10", "starting_structure": "a calculated one from the Alexandria database"}, "ground_state": {"method": "r²SCAN+rVV10", "program": "our DFT code", "energy_above_hull_meV_per_atom": 102, "magnetic_order": "none"}, "notes_on_the_results": {"notes": ["The remaining notes are on the crystal's structure and ground state.", "The crystal lies 102 meV per atom above another structure of this formula, one from the Materials Project in space group C2/c."]}, "run_times": {"this_property": ["Our DFT code, r²SCAN+rVV10 single point with density of states (12 atoms, 5×5×5 k-mesh, 1,440-point k-mesh for the density of states): 36 s on 16 vCPUs (AMD EPYC)."]}}